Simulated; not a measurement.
{"title": "Diffusion of Re through IrAl, by Ir vacancies", "series": ["Guests in IrAl, on the Ir site", "Re in intermetallic compounds, on a host atom's site"], "method": "Plane-wave PAW DFT in our DFT code, in a neutral periodic cell of the ideal crystal, of fixed size, at 0 K, with no zero-point energy or spin–orbit coupling. The learned potential PET-OMat-S 1.0 proposed starting structures, and gives none of the values. r²SCAN relaxed them with quicker settings: a 2×2×2 k-mesh, a smearing of 0.2 eV, coarser grids, larger cores for a host's late metals, and plane waves that fade out around 390 eV. r²SCAN's energies are single points at those structures, on a 5×5×5 mesh (interpolated from a coarser one) with that cutoff at 570 eV and a search for lower electronic and magnetic states, and are extrapolated from a smearing of 0.1 eV to none. PBEsol, RPBE and optB86b-vdW gave single points on the coarse mesh, with spin only where r²SCAN has moments and with those structures stretched to each one's own lattice, and take r²SCAN's correction for the mesh.", "search": "The potential found 7 forms and tried 47 paths between them. r²SCAN then made 10 relaxations, screened the saddles that could matter by single points, and made 7 climbing-image elastic bands, from bent starts. No saddle's vibrations were calculated. The search allows one vacancy, within 5.4 Å of the guest, and at most one host atom on a wrong site, so it leaves out clusters of vacancies. This is diffusion through the perfect lattice, while in a real film grain boundaries are often much faster.", "definitions": "The migration barrier is the highest saddle of the lowest path found on which the guest can travel without end, over the defect's lowest form. The pair has to travel as a whole, so the vacancy must also get round the guest, or leave it and come back. A binding energy is positive where the two attract. The activation energies are the highest saddle over the lone guest on its site, with and without the cost of making the vacancy, and hold at low temperature while few guests are paired. But where a vacancy costs less than the binding energy, most guests on these sites are paired in equilibrium, so the one with equilibrium vacancies counts from the pair, and equals the migration barrier. Clusters aren't allowed for. A guest that prefers another sort of site has to pay that difference too. A removed host atom joins its own pure element (face-centred cubic Ir; face-centred cubic Al), so energies for different sites aren't for one equilibrium. A relaxation volume is by how much the defect would swell a free crystal, and directions are on the conventional cell's three axes.", "known_errors": "Against measurements, the main method's activation energies with equilibrium vacancies, taken at a pure element's chemical potential or midway between the two and not at these records' narrower limits, were 51% off on average (2.25 eV, and at worst 101% too high, for Mo in MoSi₂) for 10 cases in TiC, ZrC, NbC, NiAl, MoSi₂, TiSi₂, CoSi₂ and TiN, and 9 were too high. That misses our mark for the values. The other functionals erred alike. The cell's size and the search's limits explain a part. The rest, which wasn't tested, is probably that real samples are off stoichiometry, and diffuse by clusters of defects or along boundaries. So diffusion in a real film may be many decades faster. The barrier wasn't checked apart from the other terms. In tests, a final mesh 1.6 times as dense moved 9 barriers by 0.01 eV on average (0.4% of their size, and 0.03 eV at most), and 21 vacancies' formation energies by 0.03 eV on average (1.4% of their size, and 0.13 eV at most). Cells of twice the size moved 14 barriers by 0.09 eV on average (3.0% of their size, and 0.39 eV at most), and 12 vacancies' formation energies by 0.07 eV on average (2.3% of their size, and 0.29 eV at most). VASP in our DFT code's place moved 7 barriers by 0.01 eV on average (0.3% of their size, and 0.02 eV at most), and 4 vacancies' formation energies by 0.01 eV on average (0.3% of their size, and 0.02 eV at most). The search can miss a lower path or form. Of 53 routes that a test searched again, twice as hard and with other potentials, 4 ended with a saddle or a resting form over 0.1 eV lower, and 2 with one that much higher, by up to 23% of the barrier. Binding energies are less sure in proportion. The denser mesh moved 7 of them by 0.03 eV on average (9% of their size, and 0.06 eV at most), and the larger cells moved 10 by 0.04 eV (10%, and 0.14 eV at most).", "doubts": ["Some of these results are doubtful; see the notes after them."], "host": {"name": "IrAl", "structure": "CsCl type", "space_group": "Pm-3m (221)", "r²SCAN lattice constants, Å": [2.994, 2.994, 2.994], "r²SCAN bulk modulus, GPa": 250, "supercell": "108 sites, at least 12.7 Å from their images", "formation energy, eV per atom": {"r²SCAN": -1.04, "PBEsol": -0.93, "RPBE": -0.92, "optB86b-vdW": -0.93}, "r²SCAN mean Bader charges, e": {"Ir": -2.33, "Al": 2.33}}, "values": {"migration barrier, eV": {"r²SCAN": 5.78, "PBEsol": 5.51, "RPBE": 5.15, "optB86b-vdW": 5.46}, "vacancy's formation energy, eV": {"against pure Ir": {"r²SCAN": 0.61, "PBEsol": 0.62, "RPBE": 0.56, "optB86b-vdW": 0.57}}, "binding energy of the lowest pair, eV": {"r²SCAN": -0.24, "PBEsol": -0.18, "RPBE": -0.17, "optB86b-vdW": -0.17}, "activation energy at a fixed concentration of vacancies, eV": {"r²SCAN": 6.02, "PBEsol": 5.69, "RPBE": 5.32, "optB86b-vdW": 5.63}, "r²SCAN binding energy of a pair 5.19 Å apart, eV": -0.24, "the path's highest hop that moves the guest": {"in which": "an atom of Al moves 2.54 Å and the guest moves 2.47 Å", "its top over the lowest pair, eV": {"r²SCAN": 5.61, "PBEsol": 5.2, "RPBE": 4.91, "optB86b-vdW": 5.1}}, "directions": "That barrier is for travel in all three dimensions.", "agreement": "r²SCAN, PBEsol, RPBE and optB86b-vdW put the migration barrier from 5.15 to 5.78 eV, a spread of 11% of r²SCAN's value."}, "rates": {"about": "Each is log₁₀ of a rate in s⁻¹, as ν exp(−E/kT) with that functional's energy. ν is 4.2 THz, the frequency in a sine-shaped well of the limiting hop's r²SCAN height, length and mass. That leaves out the entropy and the number of equivalent hops, which can add two or more decades, and an error of 0.1 eV is 0.75 decades at 400 °C.", "one pair's passages over the highest saddle": {"100 °C": {"r²SCAN": -65.4, "PBEsol": -61.8, "RPBE": -56.9, "optB86b-vdW": -61.1}, "400 °C": {"r²SCAN": -30.6, "PBEsol": -28.6, "RPBE": -25.9, "optB86b-vdW": -28.2}, "800 °C": {"r²SCAN": -14.5, "PBEsol": -13.2, "RPBE": -11.6, "optB86b-vdW": -13.0}}}, "the lowest form, in r²SCAN": {"form": "The guest is on a site of Ir, 0.01 Å from its centre. Empty site: Ir (5.2 Å from the guest).", "guest's nearest atoms' distances, Å": {"Al": [2.56, 2.56, 2.56, 2.56, 2.56, 2.56, 2.57, 2.65], "Ir": [3.03, 3.03, 3.03, 3.04, 3.04, 3.04]}, "guest's Bader charge, e": -2.42, "guest's Bader volume, Å³": 23.6, "guest's moment, μB": 0.0, "relaxation volume, Å³": -5.2, "atoms around the guest (x y z from it, Å)": "Al -1.48 -1.48 1.48; Al 1.48 1.48 1.48; Al -1.48 1.48 -1.48; Al 1.48 -1.48 1.47; Al 1.48 1.47 -1.48; Al -1.47 -1.48 -1.48; Al 1.49 -1.49 -1.49; Al -1.53 1.53 1.53; Ir 0.00 0.00 3.03; Ir 0.00 3.03 0.00; Ir -3.03 0.00 -0.01; Ir 0.01 -0.01 -3.04; Ir 3.04 -0.01 -0.01; Ir 0.01 -3.04 -0.01"}, "the highest saddle, in r²SCAN": {"on a hop in which": "an atom of Al moves 2.4 Å and an atom of Al moves 2.4 Å", "guest's nearest atoms' distances, Å": {"Al": [2.47, 2.47, 2.92, 2.92, 2.92, 2.92, 3.02], "Ir": [2.63, 2.64, 2.65, 2.65, 2.7, 2.7]}, "guest's Bader charge, e": -0.79, "guest's Bader volume, Å³": 18.8, "guest's moment, μB": 1.2, "relaxation volume, Å³": 3.3, "atoms around the guest (x y z from it, Å)": "Al -0.96 -2.06 -0.97; Al 0.97 -2.05 0.97; Ir -1.50 1.56 -1.50; Ir 1.50 1.55 1.51; Ir -1.52 1.53 1.54; Ir 1.53 1.53 -1.53; Ir -1.55 -1.57 1.56; Ir 1.56 -1.57 -1.55; Al -2.92 -0.07 -0.04; Al -0.05 -0.07 -2.92; Al 0.06 -0.07 2.92; Al 2.92 -0.07 0.05; Al 0.00 3.02 0.00"}, "path": {"about": "Energies here are r²SCAN's with the quicker settings, over form A, which is the lowest with the final ones. These hops can be repeated without end, and each round advances the guest by 2.12 Å along [1 1 0] on average.", "forms": {"A": {"energy, eV": 0.0, "form": "The guest is on a site of Ir, 0.01 Å from its centre. Empty site: Ir (5.2 Å from the guest)."}, "B": {"energy, eV": 0.02, "form": "The guest is on a site of Ir, 0.02 Å from its centre. Empty site: Ir (4.2 Å from the guest)."}, "C": {"energy, eV": 4.62, "form": "The guest is on a site of Al, 0.17 Å from its centre. Empty or shared site: Ir (2.5 Å from the guest). An atom of Al (2.6 Å from the guest) stands on a site of Ir."}}, "hops": [{"from": "A", "to": "B", "in which": "an atom of Ir moves 3.04 Å", "top, eV": 5.09}, {"from": "B", "to": "C", "in which": "an atom of Al moves 2.54 Å and the guest moves 2.47 Å", "top, eV": 5.54}, {"from": "C", "to": "C", "in which": "an atom of Al moves 2.4 Å and an atom of Al moves 2.4 Å", "top, eV": 5.78}, {"from": "C", "to": "B", "in which": "an atom of Al moves 2.54 Å and the guest moves 2.47 Å", "top, eV": 5.54}, {"from": "B", "to": "A", "in which": "an atom of Ir moves 3.04 Å", "top, eV": 5.09}]}, "notes_on_the_results": {"doubts": ["In r²SCAN this ideal crystal would gain by forming vacancies at any chemical potentials, so a real one probably differs from it, and nothing is given for an equilibrium.", "In r²SCAN the guest and a vacancy on the Ir sites still repel by 0.24 eV when 5.19 Å apart. If that comes from the cell's size, that site's solution, binding and activation energies are off by up to as much.", "A host atom's hop limits the path, and atoms can take wrong sites well under its top. Cycles with two host atoms on wrong sites weren't tried, so the barrier is an upper bound."]}, "run_times": ["r²SCAN relaxation of the perfect supercell, in our DFT code (108 atoms): 48 s on 16 vCPUs (AMD EPYC).", "r²SCAN single points at the full cutoff, on the fine mesh with a search for lower electronic states, and on the coarse mesh, in our DFT code, 8 runs (107 to 108 atoms): 30 to 54 s each on one H100.", "single points in PBEsol, RPBE, optB86b-vdW, in our DFT code, 4 runs (107 to 108 atoms): 11 to 64 s each on one H100.", "relaxations of a reference crystal or molecule in each functional, in our DFT code, 8 runs (1 to 2 atoms): 6 to 21 s each on 8 vCPUs (AMD EPYC).", "a search for forms and paths with the learned potential PET-OMat-S 1.0, which only proposes structures (107 atoms): 328 s on 8 vCPUs (Intel Xeon).", "a stretch of the search for the lowest path, which is many r²SCAN relaxations and elastic bands, in our DFT code (107 atoms): 372 s on one H100.", "a search for single sites' forms with the learned potential PET-OMat-S 1.0, which only proposes structures, 2 runs (107 to 108 atoms): 59 to 259 s each on 4 vCPUs (AMD EPYC, Intel Xeon).", "r²SCAN relaxations of one site, in our DFT code, 2 runs (107 to 108 atoms): 35 to 92 s each on 8 vCPUs (AMD EPYC, AMD EPYC 9755)."]}